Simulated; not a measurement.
{"formula": "Li3Al2", "space_group": "R-3m", "property": "surface energy and work function", "of": {"face": "(0 0 0 1)", "termination": "half a plane of Li, with Li at 0.99 Å and Al at 1.94 Å beneath it as cut"}, "method": {"name": "r²SCAN on a slab", "program": "dft", "known_error": "In our r²SCAN tests, work functions were 0.2 eV too low on average and up to 0.7 (37 faces of 16 crystals), and five elements' mean surface energies within 21% of measurement; compounds' are untested."}, "notes": ["The surface stress is rough: in our test on one face of a metal, it went from 0.8 to 1.9 N/m with the mesh and the thickness.", "The cut leaves half of one plane on each side, and a face that ends in a whole plane can have very different values.", "The cut breaks 35.0 Li–Al (2.78 to 3.22 Å) and 35.0 Li–Li (2.75 to 3.24 Å) bonds per nm², for the two new faces together.", "The slab is bare and stoichiometric. A learned potential (PET-OMat) chose its cut and starting positions, from which r²SCAN relaxed it. A reconstruction may have been missed, and no other thickness was tried."], "structure": {"cell": {"a": 4.45, "c": 14.153}, "sites": [["Li", "3a", 0, 0, 0], ["Li", "6c", 0, 0, 0.4032], ["Al", "6c", 0, 0, 0.1961]], "relaxed_in": "r²SCAN", "starting_structure": "a calculated one from the Materials Project", "slab": {"atoms": 30, "thickness_A": 14.2, "surface_cell": {"a": 4.45, "b": 7.71, "gamma": 90.0}}}, "values": {"surface_energy_J_per_m2": 0.73, "work_function_eV": 2.81, "tensile_surface_stress_averaged_over_directions_N_per_m": 0.4, "outer_atoms_move_out_from_slab_middle_A": {"Li": -0.24}}, "ground_state": {"method": "r²SCAN", "program": "dft", "energy_above_hull_meV_per_atom": 0, "magnetic_order": "none"}, "notes_on_the_results": {"notes": ["Another cut of this face gives 0.67 J/m², as the mean of its two sides."]}, "run_times": {"this_property": ["The learned potential PET-OMat, first guess at the structure, which DFT may not use (5 atoms): 8 s on 4 vCPUs (AMD EPYC).", "The learned potential PET-OMat, screening and relaxations of candidate slabs, 3 runs (at most 112 atoms): from 58 s (1 face) to 2.8 min (15 faces) on 16 vCPUs (AMD EPYC), summing to 4.8 min.", "r²SCAN relaxation in a fixed cell, 5 runs (cell with vacuum): from 9 s (15 atoms, 81 k-points, 4 steps) to 40 s (50 atoms, 35 k-points, 4 steps) on 16 vCPUs (AMD EPYC), summing to 1.7 min.", "r²SCAN single point, 4 runs: from 18 s (15 atoms, 169 k-points, cell with vacuum) to 45 s (5 atoms, 3,042 k-points) on 4 vCPUs (AMD EPYC), summing to 2.1 min.", "r²SCAN single point, 6 runs: from 14 s (20 atoms, 169 k-points, cell with vacuum) to 75 s (50 atoms, 77 k-points, cell with vacuum) on 16 vCPUs (AMD EPYC), summing to 2.7 min.", "Together these used 2.6 vCPU-hours.", "These runs were for 5 cuts of its faces together."]}}